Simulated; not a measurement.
{"material": "amorphous SiO₂/largely crystalline HfO₂ with an oxide layer of 50% Ge and 50% V, at 3.6×10¹⁴ cations/cm²", "family": "thinner and thicker dipole layers between amorphous silica and largely crystalline hafnia", "design": {"dopant": "V", "codopant": "Ge", "share": 50, "cations": 4}, "added_cations_1e14_per_cm2": {"Ge": 1.81, "V": 1.81}, "method": "Learned potentials made this structure. NEP89 quenched the two films, and PET-MAD relaxed them, and then, with every mass set to 25 u, melted the middle of the stack at 5000 K, held it at 3200 K for 4.5 ps, cooled it to 1400 K in 9 ps and then to 100 K, and relaxed it. r²SCAN at 500 eV (PAW, Γ point, dipole correction) then relaxed it for up to 12 steps, towards 0.12 eV/Å. Atoms tagged 0 stayed where the potentials put them, and those tagged 2 moved as one body. The undoped stacks' and crystalline oxides' values were calculated beforehand in the DFT code, with the same PAW files. A threshold shift is the vacuum step of a blank, which is the same stack with a layer of HfO₂, less this stack's. The blank's layer has as many cations as this one. What HSE06 adds to the blank is taken from a blank with eight. No cell was tested for whether bonds still join the silica to the hafnia.", "check_against_measurements": "At this dose the method failed its check. With La, Al and Y, mean shifts from the blank were 0.165 V off, where predicting no shift gives 0.166, though the three came out in the measured order. From the stack with no layer, which wasn't the check's zero, they were 0.05 V off. The measured values were interpolated or scaled from other doses, and the other elements and quantities are unchecked at this one. No measured shift was compared for Ge. No measured shift was compared for V.", "limits": "There is no silicon channel, gate metal or fixed charge, and the layer was put at the interface by hand. The potentials have no explicit long-range electrostatics. PET-MAD's energies favour large dipoles more than r²SCAN's do, so it probably exaggerates differences between layers. The slab's free faces can set its gap. The melt's height is fixed by an assumed volume for each oxide, which the added thickness mostly repeats.", "note": "This is one small glass. Its step scatters from glass to glass by 0.6 to 1.2 V, depending on the layer, so only the mean of many is a prediction. A state's shares are as the DFT code divides it among the atoms, and another division would give other shares.", "zero_of_the_shifts": "The blank only adds HfO₂ to HfO₂, which should shift nothing, yet its vacuum step lies 0.21 ± 0.05 V from that of the stack with no layer, for an unknown cause. So the zero of these shifts is unsure by about that much, and those from the blank were mostly more negative than the measured ones. This layer's mean shift is negative from the blank and positive from the stack with no layer, so the calculation doesn't show which way it moves a threshold.", "threshold_shift_of_all_cells_V": {"mean": -0.14, "standard_error": 0.072, "cells": 121, "mean_from_the_stack_with_no_layer": 0.063}, "r2SCAN": {"vacuum_step_hafnia_less_silica_eV": -0.819, "slab_gap_eV": 2.913, "highest_filled_state_shares": {"Si": 0.02, "O": 0.94, "Hf": 0.03, "V": 0.01, "Ge": 0.0}, "lowest_empty_state_shares": {"Si": 0.02, "O": 0.28, "Hf": 0.0, "V": 0.7, "Ge": 0.0}, "threshold_shift_V": -1.006, "largest_force_left_eV_per_angstrom": 0.097, "dopants": {"Ge": {"effective_coordination_number": 4.39, "oxygen_bond_angstrom": 1.771, "share_of_its_oxygens_on_Si": 0.12, "share_of_its_oxygens_on_Hf": 0.88}, "V": {"effective_coordination_number": 3.73, "oxygen_bond_angstrom": 1.696, "share_of_its_oxygens_on_Si": 0.5, "share_of_its_oxygens_on_Hf": 0.38}}, "Si_O_Si_bridges": 41, "oxygens_on_one_Si": 13, "O_O_bonds": 0}, "structure_from_the_learned_potentials": {"cell_angstrom": [10.5, 10.5, 28.0], "elements": "Si O Si O O O O O O Si O O Si O O O Si O O O Si O O O Si O O O O O Si O Si Si Si Si Si Si O O O O O Si Si O O O Si O O Si O Si Si O O Si O Si O O O O Si O O O O O Si O O Hf O O O O O O O O Hf Hf O Hf O O Hf O O O O O O O O O Hf Hf Hf Hf Hf Hf Hf O Hf O O O O O Hf Hf Hf Hf O O O Hf O O O Hf O O O Hf O O O O O Hf Hf O O O O Hf O Hf O O O O O O O V O Ge V Ge O O O", "tags": "0010100110000100011111110000010100001110001101101101011001100100011011102112212211121121212121122212121112211112112122112222112222121221121212211111111111111", "positions_angstrom": [[4.132, 8.754, 5.916], [2.688, 8.373, 5.215], [3.357, 7.06, 12.873], [7.721, 10.191, 6.278], [7.104, 8.545, 12.418], [3.812, 10.216, 6.524], [1.936, 1.716, 6.035], [5.439, 1.284, 9.569], [9.419, 7.841, 12.692], [5.612, 3.394, 6.628], [0.353, 2.418, 8.125], [10.269, 0.332, 6.631], [8.254, 7.881, 8.452], [1.226, 2.351, 11.197], [8.756, 3.938, 7.887], [3.432, 5.638, 8.335], [9.342, 2.672, 8.718], [3.717, 2.6, 10.373], [2.138, 4.32, 14.902], [9.27, 2.912, 10.274], [3.824, 9.036, 10.847], [6.026, 3.719, 10.986], [7.55, 5.996, 12.052], [1.441, 6.166, 9.921], [0.407, 1.832, 6.586], [3.043, 1.366, 8.304], [9.001, 9.326, 8.435], [4.945, 4.82, 6.205], [0.233, 7.231, 5.536], [1.837, 6.63, 12.458], [9.237, 6.753, 5.974], [3.45, 7.918, 9.756], [8.638, 3.799, 6.26], [2.546, 6.866, 8.96], [3.883, 5.871, 6.78], [1.753, 7.31, 6.062], [1.449, 5.503, 11.41], [9.487, 8.748, 14.096], [5.378, 9.458, 10.702], [9.83, 2.774, 5.759], [2.514, 5.866, 5.884], [5.71, 3.415, 8.232], [3.184, 2.136, 13.006], [8.317, 3.503, 15.079], [7.04, 8.724, 6.058], [9.358, 10.318, 13.64], [3.261, 7.01, 14.463], [8.46, 1.379, 8.24], [5.456, 2.924, 9.765], [0.448, 8.613, 14.811], [4.424, 7.41, 6.804], [10.3, 3.077, 11.5], [5.634, 8.903, 5.254], [8.614, 1.185, 13.302], [2.681, 2.862, 11.704], [9.16, 6.843, 7.597], [8.917, 5.226, 5.547], [3.809, 1.087, 9.659], [8.194, 7.558, 10.066], [3.354, 1.25, 6.736], [6.888, 8.104, 7.58], [0.083, 4.67, 11.694], [7.098, 3.296, 5.963], [4.581, 2.198, 6.224], [8.854, 0.055, 7.39], [3.072, 10.442, 10.466], [2.659, 10.368, 17.111], [1.863, 7.658, 7.681], [9.622, 2.309, 12.717], [8.068, 1.918, 14.658], [8.126, 7.436, 11.738], [8.114, 7.74, 5.312], [9.035, 1.648, 22.731], [6.049, 4.864, 12.727], [7.8, 4.966, 19.071], [6.226, 1.645, 22.781], [9.036, 5.15, 22.729], [8.224, 8.697, 18.98], [1.296, 3.396, 20.97], [3.792, 8.646, 22.732], [2.74, 8.607, 19.228], [0.493, 3.42, 17.157], [1.188, 8.816, 16.608], [10.33, 10.395, 22.358], [5.286, 1.653, 15.619], [4.03, 3.411, 18.644], [3.786, 1.653, 22.727], [5.145, 1.427, 18.472], [7.664, 1.647, 21.258], [8.36, 8.468, 15.247], [3.828, 6.896, 20.772], [2.679, 1.685, 19.165], [9.042, 8.648, 22.732], [4.677, 6.287, 12.375], [5.289, 10.318, 13.311], [3.784, 5.15, 22.733], [6.225, 5.146, 22.783], [3.821, 3.403, 20.772], [6.548, 1.827, 17.074], [5.08, 6.897, 22.358], [7.03, 8.602, 16.742], [2.415, 5.148, 21.256], [9.379, 3.454, 18.619], [9.18, 6.742, 18.676], [3.71, 6.803, 18.683], [6.546, 3.397, 20.969], [10.333, 6.897, 22.354], [8.214, 3.304, 16.737], [0.066, 10.403, 17.27], [7.885, 1.766, 19.035], [10.426, 1.716, 18.924], [9.072, 3.396, 20.775], [3.767, 2.728, 14.886], [1.466, 1.536, 17.534], [7.663, 5.147, 21.258], [4.001, 10.199, 18.637], [9.075, 10.395, 20.774], [0.977, 5.147, 22.78], [7.591, 0.03, 17.113], [9.044, 0.106, 18.628], [0.976, 1.646, 22.785], [6.233, 8.648, 22.784], [6.55, 10.396, 20.966], [5.076, 3.397, 22.356], [1.359, 1.844, 15.313], [7.466, 0.894, 12.177], [6.551, 6.898, 20.972], [5.083, 10.395, 22.356], [1.3, 10.397, 20.97], [3.826, 10.394, 20.775], [0.045, 7.668, 17.659], [9.076, 6.898, 20.772], [3.128, 2.883, 16.953], [2.419, 8.648, 21.258], [2.412, 1.647, 21.259], [10.29, 5.156, 18.919], [2.722, 5.097, 19.051], [1.302, 6.899, 20.964], [5.786, 3.726, 17.488], [10.326, 3.396, 22.358], [5.282, 8.761, 18.161], [7.668, 8.647, 21.259], [0.983, 8.645, 22.781], [7.327, 4.46, 14.311], [2.676, 4.456, 11.605], [7.494, 6.635, 17.318], [5.199, 5.406, 19.232], [4.787, 4.107, 14.09], [2.881, 7.629, 16.894], [6.291, 10.032, 12.138], [9.841, 4.003, 14.757], [4.249, 7.331, 15.806], [0.846, 3.464, 15.448], [6.378, 5.342, 17.936], [4.858, 6.11, 16.936], [5.547, 8.393, 15.456], [3.405, 8.591, 12.314]]}, "structure_after_r2SCAN": {"cell_angstrom": [10.5, 10.5, 28.0], "elements": "Si O Si O O O O O O Si O O Si O O O Si O O O Si O O O Si O O O O O Si O Si Si Si Si Si Si O O O O O Si Si O O O Si O O Si O Si Si O O Si O Si O O O O Si O O O O O Si O O Hf O O O O O O O O Hf Hf O Hf O O Hf O O O O O O O O O Hf Hf Hf Hf Hf Hf Hf O Hf O O O O O Hf Hf Hf Hf O O O Hf O O O Hf O O O Hf O O O O O Hf Hf O O O O Hf O Hf O O O O O O O V O Ge V Ge O O O", "tags": "0010100110000100011111110000010100001110001101101101011001100100011011102112212211121121212121122212121112211112112122112222112222121221121212211111111111111", "positions_angstrom": [[4.132, 8.754, 5.916], [2.688, 8.373, 5.215], [3.553, 6.995, 12.727], [7.721, 10.191, 6.278], [7.163, 8.504, 12.402], [3.812, 10.216, 6.524], [1.936, 1.716, 6.035], [5.531, 1.21, 9.469], [9.507, 7.771, 12.643], [5.612, 3.394, 6.628], [0.353, 2.418, 8.125], [10.269, 0.332, 6.631], [8.254, 7.881, 8.452], [1.369, 2.386, 10.939], [8.756, 3.938, 7.887], [3.432, 5.638, 8.335], [9.342, 2.672, 8.718], [3.881, 2.573, 10.314], [2.139, 4.333, 14.675], [9.322, 2.942, 10.269], [4.001, 8.988, 10.799], [6.216, 3.566, 10.954], [7.655, 5.941, 11.99], [1.409, 6.164, 9.874], [0.407, 1.832, 6.586], [3.043, 1.366, 8.304], [9.001, 9.326, 8.435], [4.945, 4.82, 6.205], [0.233, 7.231, 5.536], [2.001, 6.663, 12.337], [9.237, 6.753, 5.974], [3.462, 7.896, 9.756], [8.638, 3.799, 6.26], [2.546, 6.866, 8.96], [3.883, 5.871, 6.78], [1.753, 7.31, 6.062], [1.536, 5.504, 11.358], [9.608, 8.668, 14.047], [5.557, 9.316, 10.493], [9.83, 2.774, 5.759], [2.514, 5.866, 5.884], [5.71, 3.415, 8.232], [3.202, 2.144, 12.885], [8.355, 3.412, 14.893], [7.04, 8.724, 6.058], [9.525, 10.232, 13.591], [3.54, 6.779, 14.299], [8.46, 1.379, 8.24], [5.557, 2.847, 9.735], [0.567, 8.5, 14.747], [4.424, 7.41, 6.804], [10.456, 3.042, 11.408], [5.634, 8.903, 5.254], [8.833, 1.078, 13.112], [2.779, 2.884, 11.568], [9.16, 6.843, 7.597], [8.917, 5.226, 5.547], [3.9, 1.046, 9.6], [8.222, 7.556, 10.053], [3.354, 1.25, 6.736], [6.888, 8.104, 7.58], [0.22, 4.621, 11.714], [7.098, 3.296, 5.963], [4.581, 2.198, 6.224], [8.854, 0.055, 7.39], [3.244, 10.407, 10.47], [2.698, 10.424, 16.942], [1.863, 7.658, 7.681], [9.945, 2.141, 12.61], [8.135, 1.868, 14.354], [8.197, 7.397, 11.717], [8.114, 7.74, 5.312], [9.03, 1.685, 22.546], [6.14, 4.807, 12.6], [7.809, 4.971, 18.894], [6.221, 1.682, 22.596], [9.031, 5.187, 22.544], [8.218, 8.733, 18.77], [1.291, 3.434, 20.784], [3.786, 8.683, 22.547], [2.729, 8.641, 19.021], [0.496, 3.451, 16.978], [1.264, 8.841, 16.536], [10.325, 10.432, 22.173], [5.323, 1.689, 15.448], [4.042, 3.462, 18.474], [3.781, 1.69, 22.542], [5.146, 1.456, 18.315], [7.658, 1.684, 21.073], [8.465, 8.418, 15.18], [3.822, 6.933, 20.587], [2.685, 1.734, 18.981], [9.037, 8.685, 22.546], [4.803, 6.221, 12.08], [5.491, 10.518, 12.947], [3.778, 5.187, 22.548], [6.22, 5.183, 22.597], [3.816, 3.44, 20.587], [6.547, 1.843, 16.936], [5.075, 6.934, 22.173], [7.084, 8.636, 16.627], [2.41, 5.185, 21.071], [9.388, 3.472, 18.446], [9.215, 6.762, 18.508], [3.74, 6.835, 18.504], [6.541, 3.434, 20.783], [10.328, 6.934, 22.168], [8.25, 3.2, 16.538], [0.099, 10.432, 17.114], [7.893, 1.791, 18.866], [10.436, 1.75, 18.761], [9.067, 3.433, 20.589], [3.799, 2.763, 14.744], [1.471, 1.574, 17.362], [7.658, 5.184, 21.072], [4.015, 10.232, 18.474], [9.07, 10.432, 20.589], [0.972, 5.184, 22.594], [7.626, 0.073, 16.928], [9.065, 0.142, 18.447], [0.971, 1.683, 22.6], [6.227, 8.685, 22.598], [6.544, 10.433, 20.781], [5.07, 3.434, 22.171], [1.392, 1.853, 15.159], [7.826, 0.727, 11.865], [6.546, 6.935, 20.786], [5.078, 10.432, 22.171], [1.294, 10.434, 20.784], [3.821, 10.431, 20.59], [0.137, 7.721, 17.625], [9.071, 6.935, 20.586], [3.144, 2.944, 16.778], [2.413, 8.685, 21.073], [2.407, 1.684, 21.074], [10.3, 5.172, 18.747], [2.737, 5.14, 18.851], [1.297, 6.936, 20.779], [5.817, 3.755, 17.328], [10.321, 3.433, 22.173], [5.301, 8.786, 18.017], [7.663, 8.684, 21.074], [0.978, 8.682, 22.596], [7.329, 4.392, 14.212], [2.791, 4.473, 11.444], [7.535, 6.652, 17.157], [5.219, 5.444, 19.082], [4.8, 4.137, 13.923], [2.96, 7.661, 16.677], [6.509, 10.007, 11.867], [9.858, 3.959, 14.557], [4.363, 7.372, 15.645], [0.872, 3.474, 15.268], [6.398, 5.377, 17.777], [4.933, 6.152, 16.789], [5.609, 8.494, 15.309], [3.676, 8.566, 12.3]]}, "run_times": ["melt and quench of 2 cells with the learned potential PET-MAD, 64 runs (157 atoms): 1,964 to 4,456 s each on 4 vCPUs (AMD EPYC, Intel Xeon).", "r²SCAN relaxation, 128 runs (157 atoms): 90 to 927 s each on 16 vCPUs (AMD EPYC, Intel Xeon).", "HSE06 single point, 4 runs (157 atoms): 409 to 701 s each on 16 vCPUs (AMD EPYC)."]}